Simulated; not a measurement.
{"series": "Capture at the levels of Si_Al–Zr_Al in α-Al₂O₃", "what_changes": "the charge", "about": "These values are gathered from the members' own records, and the series may have further members that aren't given here. A pair of members is compared in the methods that have both. The methods disagree on it if two put it in opposite orders, each by more than any stated margin, and it's otherwise too close to tell if one is within that margin. Signs are counted likewise. A percentage is null where the mean size is within the margin. Agreement between methods doesn't show that they're right.", "quantities": [{"quantity": "the level above the valence band, in eV", "methods_and_checks": ["DFT, in supercells of 120 to 224 sites, with the screened hybrid HSE06, r²SCAN with 1/ε∞ of exact exchange (DD-r²SCAN), the middle-range hybrid HISS and plain r²SCAN. Each has its own band edges and its own curves, along the line between the two charges' minima. A small v is a vacancy. HSE06's levels passed their lab check, missing 55 measured ones, mostly in Si, Ge and GaN, by 0.13 eV on average (10% of the gap), while HISS's and r²SCAN's failed it. HSE06's differences within a host missed by 0.14 eV, nearly their own mean size, its only three in oxides were about 0.4 eV too shallow, and no gate oxide or silicon nitride was checked."], "members": [{"member": "(+2/+1)", "note": "+1 is never the stable charge. Its own record has further notes.", "HSE06": 5.56, "DD-r²SCAN": 6.55, "HISS": 6.15, "r²SCAN": 4.82}, {"member": "(0/-1)", "note": "-1 is never the stable charge.", "HSE06": 7.39, "DD-r²SCAN": 8.46, "HISS": 8.06, "r²SCAN": 6.64}], "agreement": {"margin": 0.03, "all methods": {"on_each_member's_sign": {"disagree": 0}, "on_each_pair's_order": {"disagree": 0}}, "DD-r²SCAN against HSE06": {"on_each_member's_sign": {"disagree": 0}, "on_each_pair's_order": {"disagree": 0}, "mean_difference": 1.03, "mean_absolute_difference_as_percent_of_the_mean_size": 15.9, "mean_absolute_difference_in_changes_between_members_as_percent_of_their_mean_size": 4.4}, "HISS against HSE06": {"on_each_member's_sign": {"disagree": 0}, "on_each_pair's_order": {"disagree": 0}, "mean_difference": 0.63, "mean_absolute_difference_as_percent_of_the_mean_size": 9.7, "mean_absolute_difference_in_changes_between_members_as_percent_of_their_mean_size": 4.4}, "r²SCAN against HSE06": {"on_each_member's_sign": {"disagree": 0}, "on_each_pair's_order": {"disagree": 0}, "mean_difference": -0.745, "mean_absolute_difference_as_percent_of_the_mean_size": 11.5, "mean_absolute_difference_in_changes_between_members_as_percent_of_their_mean_size": 0.5}}}, {"quantity": "the mean of the two charges' relaxation energies, in eV", "methods_and_checks": ["DFT, in supercells of 120 to 224 sites, with the screened hybrid HSE06, r²SCAN with 1/ε∞ of exact exchange (DD-r²SCAN), the middle-range hybrid HISS and plain r²SCAN. Each has its own band edges and its own curves, along the line between the two charges' minima. A small v is a vacancy. These missed their lab check: 20 in HSE06, mostly in GaN, were too large by 0.17 eV on average (53% of their mean), as an offset and not a factor, though changes within a host were good to 28%."], "members": [{"member": "(+2/+1)", "note": "+1 is never the stable charge. Its own record has further notes.", "HSE06": 1.17, "HISS": 1.22, "r²SCAN": 1.15}, {"member": "(0/-1)", "note": "-1 is never the stable charge.", "HSE06": 1.1, "DD-r²SCAN": 1.13, "HISS": 1.11, "r²SCAN": 1.12}]}, {"quantity": "the classical barrier to capturing an electron, in eV, where the level is in the gap and the curves give one under 2.5", "methods_and_checks": ["DFT, in supercells of 120 to 224 sites, with the screened hybrid HSE06, r²SCAN with 1/ε∞ of exact exchange (DD-r²SCAN), the middle-range hybrid HISS and plain r²SCAN. Each has its own band edges and its own curves, along the line between the two charges' minima. A small v is a vacancy. These missed their lab check: half of 16 in HSE06 were 0.12 to 2.3 eV where the measured activation energy is under 0.09, so a high one doesn't show that the real capture is slow."], "members": [{"member": "(+2/+1)", "note": "+1 is never the stable charge. Its own record has further notes. HSE06's, DD-r²SCAN's, HISS's and r²SCAN's rest on an extended curve."}, {"member": "(0/-1)", "note": "-1 is never the stable charge. DD-r²SCAN's and HISS's rest on an extended curve.", "HSE06": 0.03, "DD-r²SCAN": 0.08, "HISS": 0.02, "r²SCAN": 0.08}]}]}